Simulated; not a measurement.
{"material": "amorphous Hf₇₀Sr₃₀ oxide", "nominal_atomic_percent": {"Hf": 25.93, "O": 62.96, "Sr": 11.11}, "how_its_cells_were_made": "The learned potential PET-MAD-S 1.6 cooled 6 melts of about 100 atoms (starting temperature 4400 to 4500 K) at 96 to 99 K/ps, with its pressure corrected to DFT's, to 45% of their starting temperature, and then to 300 K in a few ps. VASP, in r²SCAN+rVV10 without spin, then relaxed each glass's atoms and volume at 0 K. Springs kept the hot anions from pairing. So fast a quench leaves more disorder than a real glass has, and the composition may really crystallise or unmix.", "cell": "Number 5 of 6. One cell's values scatter about the glass's.", "atoms_in_the_cell": {"Hf": 26, "O": 63, "Sr": 11}, "structure": {"method": "A learned potential's quench, last relaxed in r²SCAN+rVV10 by our DFT code.", "cubic_cell_side_angstrom": 11.256, "positions_angstrom": {"Hf": [[5.7, 7.35, 6.26], [5.12, 6.75, 2.66], [9.97, 1.27, 5.99], [10.19, 10.58, 9.28], [10.97, 10.32, 4.01], [4.59, 1.24, 2.72], [3.01, 7.26, 8.62], [8.2, 6.24, 1.18], [10.4, 3.78, 3.58], [2.18, 4.02, 2.14], [1.45, 1.57, 8.85], [1.66, 4.42, 10.27], [9.94, 9.39, 1.18], [7.31, 9.77, 3.14], [7.17, 3.34, 2.31], [11.07, 6.82, 3.25], [9.82, 8.41, 6.54], [2.6, 5.89, 4.79], [7.42, 10.24, 6.72], [4.45, 1.98, 10.98], [7.95, 0.44, 0.08], [10.5, 7.02, 9.53], [5.99, 1.37, 5.52], [1.45, 10.21, 7.19], [8.01, 6.71, 4.29], [6.86, 2.03, 8.6]], "O": [[0.43, 10.1, 2.13], [8.2, 1.99, 1.18], [10.95, 7.64, 1.43], [3.17, 1.17, 9.73], [8.55, 0.83, 9.43], [8.64, 7.8, 2.6], [0.88, 5.04, 3.78], [8.08, 1.49, 6.43], [10.58, 8.28, 4.65], [2.9, 8.97, 7.37], [1.4, 10.29, 5.2], [6.86, 5.86, 5.7], [4.01, 8.25, 2.09], [9.71, 5.77, 4.74], [9.65, 10.46, 5.76], [11.02, 1.04, 4.27], [9.99, 11.18, 0.08], [6.32, 8.09, 3.79], [11.1, 5.07, 9.56], [9.76, 5.25, 2.21], [3.3, 5.43, 9.61], [6.09, 0.66, 10.42], [2.91, 4.04, 5.34], [2.83, 2.19, 2.87], [3.63, 5.35, 2.83], [11.0, 0.85, 7.63], [8.56, 3.13, 3.75], [2.22, 6.34, 6.73], [2.5, 0.64, 7.27], [0.58, 2.53, 10.41], [8.06, 3.57, 8.69], [1.82, 3.47, 8.27], [6.07, 2.36, 3.82], [9.91, 6.73, 7.64], [8.87, 6.42, 10.61], [10.14, 8.87, 10.41], [5.79, 10.8, 2.48], [5.76, 9.18, 6.96], [2.92, 3.28, 0.34], [10.55, 3.21, 5.68], [1.67, 7.45, 3.64], [4.96, 6.52, 7.85], [1.26, 7.3, 9.62], [6.14, 0.37, 7.48], [3.88, 8.44, 9.97], [7.91, 8.23, 5.81], [9.22, 10.36, 2.95], [5.93, 2.87, 6.84], [5.43, 2.61, 1.43], [7.46, 4.47, 0.62], [6.96, 5.47, 3.0], [0.35, 3.01, 2.21], [7.01, 10.87, 4.83], [5.4, 3.11, 9.55], [11.15, 9.12, 7.85], [4.29, 7.06, 4.85], [1.44, 5.36, 0.8], [0.94, 10.87, 9.44], [6.2, 6.95, 0.92], [4.28, 0.61, 4.73], [8.72, 9.59, 8.08], [7.76, 9.83, 0.92], [3.79, 0.44, 1.01]], "Sr": [[3.99, 4.16, 7.49], [5.23, 9.48, 0.45], [8.17, 4.05, 6.32], [1.2, 0.96, 0.99], [5.95, 5.47, 10.06], [9.52, 3.56, 10.66], [2.03, 7.76, 0.72], [3.43, 9.34, 4.23], [4.33, 10.54, 8.58], [0.29, 4.91, 7.06], [2.08, 1.81, 5.12]]}}, "density": {"method": "The volume that VASP's r²SCAN+rVV10 gave after the learned potential's quench.", "known_error": "It was 4% from the measured density (root mean square) in 45 oxide glasses and dense films.", "g_per_cm3": 7.7}, "thermal_conductivity": {"method": "Calculated by the harmonic theory of Allen and Feldman, in r²SCAN+rVV10 without spin, by our plane-wave PAW DFT code. That relaxed the cell's atoms again at its volume, to 0.003 eV/Å, and found its force constants by perturbation theory, at 500 eV and Γ. They were interpolated to 4×4×4 wavevectors, with the long-ranged forces of the Born charges. A mode's diffusivity sums its couplings to the others by the heat flux, and we gave that sum's delta function a Gaussian's standard deviation of 0.98 meV, which is four spacings of the lower half of the modes. The modes have Bose–Einstein statistics, and the structure is frozen at every temperature. Anharmonicity, the long free paths of sound waves, any electrons' heat and a film's interfaces are left out.", "known_error": "It usually reads low, and it failed its check on films. For about 55 bulk oxide glasses at room temperature, it gave a median 0.8 of the measured value, and 0.65 to 1.1 for eight in ten. About a quarter of those were measured as diffusivities, which we multiplied by our own heat capacities. For 19 oxide and nitride films the median was 0.8 too, but that range was 0.5 to 1.6, and it predicted the changes between one laboratory's films no better than assuming none. In–Zn and In–Ga–Zn oxides read 0.45 to 0.75, and no oxide of Hf or Zr could be checked. Other temperatures are nearly unchecked, and the cold values can be much lower still, as Si₃N₄'s was at 100 K.", "at_300_k_w_per_m_k": 0.725, "along_x_y_and_z_at_300_k_w_per_m_k": [0.727, 0.695, 0.753], "by_temperature_w_per_m_k": {"100 K": 0.398, "150 K": 0.523, "200 K": 0.614, "250 K": 0.679, "300 K": 0.725, "400 K": 0.782, "500 K": 0.813, "600 K": 0.832}}, "dielectric_response": {"method": "Perturbation theory in r²SCAN+rVV10 by our DFT code, on a shifted 2×2×2 mesh, with the ions' part from the harmonic modes at Γ. One soft mode can dominate that part in a cell.", "known_error": "These weren't themselves checked against measurements. In 356 oxide cells both constants were a median 2% above those of a method in VASP, whose static constant erred by about 25% against measured oxides. That one was 1.6 to 1.8 times too high for five of nine films with much La or Zr, and only 0.4 to 0.6 of the four highest measured constants, those of Nb₂O₅, SrTa₂O₆, LaLuO₃ and a bismuth borate.", "electronic_dielectric_constant": 3.83, "static_dielectric_constant": 19.5, "mean_born_charges_e": {"Hf": 4.68, "O": -2.38, "Sr": 2.58}}, "run_times": ["r²SCAN+rVV10 relaxation, perturbation theory with a field and Allen–Feldman sums in our DFT code (100 atoms): 875 s on 16 vCPUs (AMD EPYC)."]}